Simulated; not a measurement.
{"property": "capture of carriers at a defect's level", "host": "Hf₀.₅Zr₀.₅O₂ in hafnia's polar orthorhombic form, with Hf and Zr in alternate (001) planes", "formula": "HfZrO4", "space_group": "Pc", "defect": "Ti on a site of Hf next to an interstitial H", "symbol": "Ti_Hf–H_i", "level": "(-1/-2)", "series": ["Capture at the levels of Ti_Hf–H_i in Hf₀.₅Zr₀.₅O₂ in hafnia's polar orthorhombic form, with Hf and Zr in alternate (001) planes", "Capture at the (-1/-2) level of Ti_Hf in Hf₀.₅Zr₀.₅O₂ in hafnia's polar orthorhombic form, with Hf and Zr in alternate (001) planes, alone and with a neighbouring defect", "Capture at the (-1/-2) level of H_i in Hf₀.₅Zr₀.₅O₂ in hafnia's polar orthorhombic form, with Hf and Zr in alternate (001) planes, alone and with a neighbouring defect"], "method": "Every value is calculated by DFT, and not measured, in our plane-wave PAW DFT code. Each is under its method's name: the screened hybrid HSE06; DD-r²SCAN, which is r²SCAN with a share of 1/ε∞ = 0.205 of unscreened exact exchange; the middle-range hybrid HISS; or plain r²SCAN, whose gap is too narrow. The cell has 144 sites, on r²SCAN's lattice, with one mean-value k-point and smooth cutoffs centred on 510 eV (HSE06 and HISS) and 540 eV (DD-r²SCAN and r²SCAN). Each charge's start came from a search of many sites, shapes and spins in r²SCAN and HSE06, on an earlier build. HSE06 relaxed those starts. To find two states that a downhill path joins, one charge's structure is then given the other charge and relaxed. Each method relaxed both states at those spins, and followed each along the line through the minima, with closed shells kept unpolarised. Lower electronic states were searched for at both minima's structures, and not at the other points. The points take a looser SCF tolerance than the default, which moved a test's energy by under 0.2 meV. Where the carrier leaves its orbital on the defect, the difference of the two curves is extended as a straight line. Levels have Kumagai and Oba's correction (Phys. Rev. B 89, 195205), and count from that method's own band edges. The ions beyond the cell are added, as a second vibration that a point charge displaces, to the relaxation energies, Huang–Rhys factors, light, barriers and cross-sections. Cross-sections follow Alkauskas, Yan and Van de Walle (Phys. Rev. B 90, 075202), on each method's anharmonic curves. All take HSE06's electron–phonon coupling with the bands within 26 meV of the edge, uncorrected for the cell's charge, and a point charge's Sommerfeld factor at HSE06's harmonic mean mass. That analysis is by our own code. There is no spin–orbit coupling, dispersion term, vibrational entropy or narrowing of the gap by vibrations.", "lab_check": {"result": "This kind missed most of the marks that were set before it was compared with measurements. Only its levels passed. The figures are HSE06's, mostly for Si, Ge and GaN, and no gate oxide or silicon nitride was checked.", "levels": "Passed in HSE06 and DD-r²SCAN, and missed in the other two. 55 of 57 were found, and missed by 0.13 eV on average (10% of the gap), and by up to 0.67. DD-r²SCAN's missed by 0.13, HISS's by 0.18 and r²SCAN's by 0.28. Differences within a host missed by 0.14 eV, which is 90% of their mean size, though those over 0.2 eV had the right sign in 93% of pairs. The only three in oxides (Ga₂O₃ and ZnO) were all about 0.4 eV too shallow (34 to 71% of their depth). HSE06's gaps of GaN and AlN are 8% too narrow, and the other hybrids' 5 to 16% too wide. Oxides' gaps may be further off.", "relaxation_energies": "Missed. 20 were too large by 0.17 eV on average (53% of the measured mean), as an offset and not a factor, and the other hybrids' were larger still. In GaN about 0.07 eV of that comes from how the measured ones are defined. Changes within a host were good to 28%, and those over 0.1 eV had the right sign in 96% of pairs. Ten phonon energies were 37% too low, largely as they leave out the ions beyond the cell.", "light": "Missed. All 16 energies were too low, by 0.45 eV on average (17%; DD-r²SCAN's missed by 12% and HISS's by 11%) and by up to 1.3 in ZnO, though changes over 0.2 eV within a host all had the right sign. Ten widths in GaN were within 11% on average, but their order was unreliable.", "cross_sections": "Missed badly. 30 of 44 got a value. The 16 that release under three times their relaxation energy were off by a median factor of 10, and by up to 10⁵. The other 14 were off by a median factor of about 6,000, and by up to 10¹⁰ or more, nearly all too low, as were all 7 at attractive centres.", "barriers": "Missed. The cross-sections' own had a value for only 11, which missed by 0.02 eV on average, or as much as their size. Of the 16 classical barriers on the curves, 8 were under 0.1 eV, and the rest were 0.12 to 2.3 eV. So a high barrier or a small cross-section here doesn't show that the real capture is slow."}, "known_error": "A random sample, of 69 levels of 25 defects, was repeated in HSE06 in a cell about twice as large, at one k-point. In gaps over 2 eV the levels moved by 0.3% of the gap on average, the relaxation energies by 1.5% of their mean and the barriers by 5% of theirs. In narrower gaps those were 1.3%, 7% and 27%, the last mostly in a few cases. Cross-sections typically moved under twofold, but at worst by over 10⁵ (in Ge). By the later, fuller set of those repeats, about one in nine distances between the minima, and one in seven Huang–Rhys factors, moved by 10% or more. Searching 26 crossings in all coordinates changed their barriers by about 20% of their mean, and lowered 5 by over 0.1 eV. In a small cell, VASP's HSE06 repeated 172 sums of the two relaxation energies to 0.3% of their mean in the wider gaps, and to 0.5% in the narrower. In one more it ended in another electronic state, and was 55% higher. A barrier that rests on an extended curve is rough. Searching 61 defects again, with three times the random moves, found a lower state at 7 of their 183 stable charges (4%).", "definitions": "Q is the mass-weighted distance along the straight line from the higher charge's minimum (x = 0) to the lower's (x = 1). A charge's relaxation energy is its energy at the other's structure above its own minimum. Its phonon energy is from the cell's curvature along Q about that minimum, and its Huang–Rhys factor counts the phonons in its relaxation. A barrier on the curves is the least classical energy at which the two states meet, with the carrier at its band's edge. Tunnelling or a crossing off the line can make a real activation energy far lower, and a repulsive centre's field adds to it. Marcus's is (released − λ)²/4λ, for the mean relaxation energy λ, where the two are within twofold. A capture is inverted if it releases more than the final charge's relaxation energy. Light's energies are vertical ones, between the level and that band's edge. They're given where they lie in the gap and both charges keep the carrier on the defect, and don't show that it glows. A width is at half height, for a Gaussian. It takes one vibration along the line for all those in the cell, and so is narrower than they would give wherever soft and stiff ones both take part. A cross-section is for direct capture by many phonons alone, into one final structure, and is the coefficient over √(3kT/m), with the density-of-states mass. It leaves out capture through excited or hydrogen-like states, other vibrations, Auger capture and light, so a real one can be far larger. The carrier is taken to be in its band, though many oxides trap holes by themselves. A host's atom between the sites, with an empty site beside it, has sometimes just swung aside by about 1 Å, with its bonds whole. A small v is a vacancy.", "notes_with_values_in_HSE06_unless_they_name_another_method": ["In this host HSE06 traps a hole with no defect, about 0.35 eV from its band's edge. So a defect binds one only by as much as its level is deeper than that.", "Some of these results are doubtful; see the notes after them."], "band_gap_eV": {"HSE06": 5.62, "DD-r²SCAN": 6.33, "HISS": 6.49, "r²SCAN": 4.47}, "level_above_valence_band_eV": {"HSE06": 3.9, "DD-r²SCAN": 4.17, "HISS": 4.14, "r²SCAN": 3.42}, "distance_between_the_minima_u½Å": {"HSE06": 2.31, "DD-r²SCAN": 2.26, "HISS": 2.24, "r²SCAN": 2.4}, "longest_move_of_an_atom_Å": {"HSE06": 0.2, "DD-r²SCAN": 0.19, "HISS": 0.18, "r²SCAN": 0.22}, "part_of_each_relaxation_energy_from_ions_beyond_the_cell_eV": 0.29, "states": [{"charge": -1, "net_spin_μB": 0, "structure_in_HSE06": "One Ti lies 0.36 Å from a 7-fold site of Hf, with 1 H at 1.73 Å and 6 O at 1.91 to 2.22 Å. Those two atoms are 1.73 Å apart. Of the host's other atoms, these have drawn together: Zr–O from 3.23 to 2.47 Å.", "relaxation_energy_eV": {"HSE06": 1.04, "DD-r²SCAN": 1.07, "HISS": 1.15, "r²SCAN": 0.94}, "phonon_energy_meV": {"HSE06": 36, "DD-r²SCAN": 38, "HISS": 40, "r²SCAN": 32}, "Huang_Rhys_factor": {"HSE06": 24.0, "DD-r²SCAN": 24.0, "HISS": 25.0, "r²SCAN": 24.0}}, {"charge": -2, "net_spin_μB": 1, "structure_in_HSE06": "One H lies between the sites, with 1 Ti at 1.88 Å, 1 Zr at 1.98 Å and 4 O at 2.12 to 2.28 Å. One Ti lies 0.32 Å from a 7-fold site of Hf, with 1 H at 1.88 Å and 6 O at 2.04 to 2.26 Å. Those two atoms are 1.88 Å apart. Of the host's other atoms, these have drawn together: Zr–O from 3.23 to 2.34 Å.", "relaxation_energy_eV": {"HSE06": 1.04, "DD-r²SCAN": 1.08, "HISS": 1.16, "r²SCAN": 0.89}, "phonon_energy_meV": {"HSE06": 34, "DD-r²SCAN": 35, "HISS": 37, "r²SCAN": 30}, "Huang_Rhys_factor": {"HSE06": 26.0, "DD-r²SCAN": 26.0, "HISS": 27.0, "r²SCAN": 23.0}}], "electron_capture": {"reaction": "Ti_Hf–H_i(-1) + e⁻ → Ti_Hf–H_i(-2)", "centre": "repulsive", "energy_released_eV": {"HSE06": 1.72, "DD-r²SCAN": 2.16, "HISS": 2.35, "r²SCAN": 1.05}, "barrier_rests_on_an_extended_curve_in": "DD-r²SCAN and r²SCAN", "barrier_on_the_curves_eV": {"r²SCAN": 0.01}, "Marcus's_barrier_eV": {"HSE06": 0.11, "DD-r²SCAN": 0.27, "HISS": 0.31, "r²SCAN": 0.0}, "emitted_light_eV": {"HSE06": 0.67, "DD-r²SCAN": 1.08, "HISS": 1.19, "r²SCAN": 0.16}, "its_width_at_0_K_eV": {"HSE06": 0.52, "DD-r²SCAN": 0.54, "HISS": 0.57}, "absorbed_light_that_frees_the_carrier_eV": {"HSE06": 2.76, "DD-r²SCAN": 3.23, "HISS": 3.5, "r²SCAN": 1.99}, "direct_multiphonon_cross_section_at_300_K_cm²": {"HSE06": 2.4e-18, "DD-r²SCAN": 5.1e-20, "HISS": 2.6e-20, "r²SCAN": 3.7e-17}, "its_range_among_the_hybrids_in_decades": 2.0, "in_HSE06": {"coupling_eV_per_u½Å": 0.013, "coupling_taken_at": "Ti_Hf–H_i(-2)", "Sommerfeld_factor_at_300_K": 0.015, "coefficient_at_300_K_cm³_per_s": 2.1e-11, "cross_section_cm²": {"150 K": 3.9e-19, "450 K": 6.8e-18}, "its_activation_energy_near_300_K_eV": 0.07}}, "hole_capture": {"reaction": "Ti_Hf–H_i(-2) + h⁺ → Ti_Hf–H_i(-1)", "centre": "attractive", "energy_released_eV": {"HSE06": 3.9, "DD-r²SCAN": 4.17, "HISS": 4.14, "r²SCAN": 3.42}, "barrier_on_the_curves_eV": {"DD-r²SCAN": "over 2.5"}, "Marcus's_barrier_eV": {"HSE06": 1.96, "DD-r²SCAN": 2.24, "HISS": 1.92, "r²SCAN": 1.72}, "emitted_light_eV": {"HSE06": 2.86, "DD-r²SCAN": 3.11, "HISS": 2.99, "r²SCAN": 2.48}, "its_width_at_0_K_eV": {"HSE06": 0.52, "DD-r²SCAN": 0.52, "HISS": 0.55, "r²SCAN": 0.49}, "absorbed_light_that_frees_the_carrier_eV": {"HSE06": 4.95, "DD-r²SCAN": 5.25, "HISS": 5.31, "r²SCAN": 4.31}, "doubts_on_the_cross_section": "In HSE06 the capture releases over three times its relaxation energy, where one vibration gives far too little, and other routes usually take over. An attractive centre often captures much faster through its hydrogen-like states.", "direct_multiphonon_cross_section_at_300_K_cm²": {"HSE06": "under 1e-24", "DD-r²SCAN": "under 1e-24", "HISS": "under 1e-24", "r²SCAN": "under 1e-24"}, "in_HSE06": {"coupling_eV_per_u½Å": 0.029, "coupling_taken_at": "Ti_Hf–H_i(-1)", "Sommerfeld_factor_at_300_K": 18.0}}, "agreement_between_methods": {"the_level_lies": {"in the gap's upper half": "HSE06, DD-r²SCAN, HISS and r²SCAN"}, "the_lower_barrier_on_the_curves_is": {"the electron's": "HSE06, DD-r²SCAN, HISS and r²SCAN"}, "the_electron's_capture_is": {"inverted": "HSE06, DD-r²SCAN, HISS and r²SCAN"}, "the_hole's_capture_is": {"inverted": "HSE06, DD-r²SCAN, HISS and r²SCAN"}, "range_of_λ_among_the_hybrids_as_percent_of_its_mean": 10}, "atoms_in_HSE06": {"orbital_that_takes_the_carrier": "By Löwdin's projections at x = 0.5 and one k-point, which can make like atoms differ, it has 86% on Ti1 (mostly d), and 0% on the half of the atoms that is furthest from the defect.", "bonds_and_near_distances_that_change_most_Å_from_-1_to_-2": ["Hf2–H1 2.680 → 2.410", "O1–Ti1 1.906 → 2.050", "H1–Ti1 1.734 → 1.875", "Zr2–O3 2.467 → 2.343", "O4–Ti1 2.019 → 2.135", "O3–Ti1 2.132 → 2.246"], "columns": "atom | place at x = 0, in Å from the defect's middle | move to x = 1, in Å | moments at x = 0 and 1, in μB | Bader charges likewise", "nearest_atoms": ["Ti1 | -0.85 0.03 -0.16 | -0.04 -0.01 -0.01 | 0.00 0.88 | 2.31 2.02", "H1 | 0.85 -0.03 0.16 | 0.07 -0.17 0.06 | 0.00 0.00 | -0.40 -0.52", "O1 | -0.66 -0.85 1.52 | -0.04 0.03 0.17 | 0.00 0.02 | -1.30 -1.34", "O2 | -2.03 -1.41 -0.90 | -0.04 -0.07 -0.02 | 0.00 0.01 | -1.33 -1.36", "O3 | 0.36 -1.21 -1.40 | -0.01 -0.05 -0.13 | 0.00 0.01 | -1.34 -1.37", "O4 | -0.14 1.36 -1.50 | 0.07 0.05 -0.06 | 0.00 0.02 | -1.37 -1.40", "Zr1 | 1.13 0.16 2.17 | -0.02 -0.02 0.00 | 0.00 0.00 | 2.68 2.66", "O5 | 0.02 1.66 1.03 | 0.01 -0.02 -0.02 | 0.00 0.00 | -1.34 -1.36", "O6 | -2.50 1.09 0.88 | -0.06 0.01 0.04 | 0.00 0.01 | -1.37 -1.37", "O7 | 2.00 -1.58 1.48 | 0.00 -0.05 0.10 | 0.00 0.00 | -1.37 -1.37", "O8 | 2.75 1.17 0.95 | 0.01 0.00 -0.01 | 0.00 0.00 | -1.39 -1.39", "Hf1 | 1.45 2.46 -0.30 | 0.00 -0.02 -0.02 | 0.00 0.00 | 2.77 2.77", "O9 | 2.48 1.11 -1.59 | 0.03 -0.01 -0.01 | 0.00 0.00 | -1.40 -1.40", "Hf2 | 1.48 -2.59 -0.32 | -0.03 0.09 0.03 | 0.00 0.01 | 2.78 2.77", "Zr2 | -1.38 -2.40 -2.68 | 0.01 0.02 0.02 | 0.00 0.00 | 2.74 2.73"]}, "curves_in_HSE06": {"columns": "x | Q in u½Å | the cell's energy in eV above its own minimum, of Ti_Hf–H_i(-1) | of Ti_Hf–H_i(-2). Brackets mark a point that the curve leaves out, as one charge's electrons are changing their state there or before it, and a dash one that wasn't obtained.", "points": ["-1.62 | -3.73 | 2.617 | –", "-1.22 | -2.80 | 1.417 | –", "-0.82 | -1.89 | 0.617 | (2.440)", "-0.42 | -0.96 | 0.152 | 1.544", "0.00 | 0.00 | 0.000 | 0.757", "0.25 | 0.58 | 0.051 | 0.421", "0.50 | 1.15 | 0.199 | 0.185", "0.75 | 1.73 | 0.436 | 0.046", "1.00 | 2.31 | 0.757 | 0.000", "1.44 | 3.31 | 1.505 | 0.136", "1.92 | 4.42 | 2.589 | 0.598", "2.40 | 5.54 | 3.964 | 1.405", "2.91 | 6.70 | 5.687 | 2.613"]}, "host_crystal": {"primitive_cell_Å": ["0.0000 5.0511 0.0000", "-0.0077 0.0000 5.0781", "5.2654 0.0000 -0.0080"], "supercell_matrix": [[-2, 1, -1], [1, -2, -1], [-1, -2, 1]], "nearest_image_Å": 12.5, "means_over_directions_in_r²SCAN": {"optical_permittivity": 4.88, "static_permittivity": 23.6, "mean_longitudinal_optical_phonon_meV": 83}, "masses_of_one_band_and_valley_in_HSE06": {"electron": {"density_of_states": 1.8, "harmonic_mean": 1.8}, "hole": {"density_of_states": 2.5, "harmonic_mean": 1.7}}}, "notes_on_the_results": {"notes_with_values_in_HSE06_unless_they_name_another_method": ["Ti_Hf–H_i(-1) is never the lowest charge (a negative U), by at least 0.39 eV: 0 and -2 are equal at 4.26 eV from the valence band's edge.", "This Ti_Hf–H_i(-2) lies 0.03 eV above the lowest that was found at that charge. The level between the two charges' lowest states is at 3.87 eV from the valence band's edge.", "When the lowest Ti_Hf–H_i(-2) was given a hole, it relaxed to a state 0.18 eV above the lowest Ti_Hf–H_i(-1)."]}, "run_times": ["HSE06 relaxation and search for lower electronic states in our DFT code, 4 runs (145 atoms): 30 to 61 s each on one H100.", "HSE06 in our DFT code: both charges' relaxations, the points of both curves, and the searches for lower electronic states (145 atoms): 253 s on one H100.", "HSE06 relaxation of the perfect supercell, and band edges in the primitive cell, in our DFT code (144 atoms): 24 s on one H200.", "HSE06 electron–phonon couplings with the band edges in our DFT code (145 atoms): 155 s on one H100.", "DD-r²SCAN in our DFT code: both charges' relaxations, the points of both curves, and the searches for lower electronic states (145 atoms): 332 s on one H100.", "DD-r²SCAN relaxation of the perfect supercell, and band edges in the primitive cell, in our DFT code (144 atoms): 24 s on one H200.", "HISS in our DFT code: both charges' relaxations, the points of both curves, and the searches for lower electronic states (145 atoms): 401 s on one H100.", "HISS relaxation of the perfect supercell, and band edges in the primitive cell, in our DFT code (144 atoms): 34 s on one H200.", "r²SCAN in our DFT code: both charges' relaxations, the points of both curves, and the searches for lower electronic states (145 atoms): 936 s on 32 vCPUs (AMD EPYC 9755).", "r²SCAN relaxation of the perfect supercell, and band edges in the primitive cell, in our DFT code (144 atoms): 17 s on 32 vCPUs (AMD EPYC)."]}